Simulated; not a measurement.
{"formula": "RbPbAs", "space_group": "P3m1", "property": "band gap", "method": {"name": "HSE06, without phonons or spin–orbit coupling, but for the values that name the coupling", "program": "dft", "known_error": "In our tests on 56 compounds of Tl, Pb or Bi, HSE06 without spin–orbit coupling missed the measured gap by 0.5 eV on average, and was usually too wide."}, "notes": ["HSE06's band edges were sought on its k-mesh, at points where the ground state's bands lie at or near their edges, and where its own levels pointed to a narrower gap. So a place that symmetry doesn't fix is usually taken from those bands, and is only rough.", "The change that spin–orbit coupling makes to the gap is from HSE06 made self-consistent with it.", "In our tests on 16 gaps under 4 eV, HSE06 with the coupling was 0.2 eV narrower than measured on average, and it can be 1 eV narrower in an ionic crystal.", "Coordinates of k are in the reciprocal axes of the conventional cell.", "The remaining notes are on the crystal's structure and ground state.", "The ground state's two gaps alone don't show whether spin–orbit coupling has inverted the bands."], "caution": "Some of these results are doubtful; see the notes after them.", "structure": {"cell": {"a": 4.303, "c": 6.491}, "sites": [["Rb", "1a", 0, 0, 0], ["Pb", "1b", "1/3", "2/3", 0.446], ["As", "1c", "2/3", "1/3", 0.653]], "relaxed_in": "r²SCAN+rVV10", "starting_structure": "a calculated one from the Alexandria database"}, "values": {"band_gap_eV": 0.66, "gap_type": "indirect", "valence_top_at": "near k = (0.05, 0.05, 0.5)", "conduction_bottom_at": "A", "least_direct_gap_eV": 0.86, "least_direct_gap_at": "near k = (0.03, 0.03, 0.5)", "band_gap_with_spin_orbit_eV": 0.43, "least_direct_gap_with_spin_orbit_eV": 0.49}, "ground_state": {"method": "r²SCAN+rVV10", "program": "dft", "energy_above_hull_meV_per_atom": 10, "band_gap_eV": 0.57, "band_gap_with_spin_orbit_eV": 0.35, "magnetic_order": "none"}, "notes_on_the_results": {"notes": ["At their nearest, the two edges' k-points lie 0.15 Å⁻¹ apart.", "In so narrow a gap the coupling may have inverted the bands, which this calculation doesn't check.", "The remaining notes are on the crystal's structure and ground state.", "The crystal lies 10 meV per atom above another structure of this formula, one from Alexandria in space group P6_3mc."]}, "run_times": {"this_property": ["HSE06 single point with band energies (3 atoms, 240 k-points, bands at 4 k-points): 33 s on 16 vCPUs (Intel Xeon).", "HSE06+SOC single point with band energies (3 atoms, 240 k-points, bands at 4 k-points): 3.3 min on 16 vCPUs (Intel Xeon).", "Together these used 61 vCPU-minutes."]}}